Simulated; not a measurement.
{"guest": "Ta", "face": "Rh(100)", "about": "Ta in place of Rh, from the face inwards. That bears on whether it gathers at the face of a growing film of Rh, or is buried in it.", "method": "Plane-wave PAW DFT in VASP 6.6.1, with its usual datasets at 450 eV. rev-vdW-DF2 made the structures, from the proposals of the learned potential PET-MAD. RPBE, BEEF-vdW and r²SCAN+rVV10 are single points on those, with all lengths scaled to each one's own lattice. The face is an ideal one, in a small cell with no other defect, and energies are electronic unless they say otherwise. The slab is Rh48, 9.4 Å thick with its lowest 16 atoms held, in a cell of 0.58 nm² by 23 Å. Its k-mesh is 3×3 for structures and 5×5 for energies, which are extrapolated from a Gaussian smearing of 0.2 eV, and have a dipole correction. The slab's runs have no spin, and each state was tested for a magnet from one start in rev-vdW-DF2. Against rev-vdW-DF2's, lengths are +1.2% in RPBE, +1.2% in BEEF-vdW, -0.3% in r²SCAN+rVV10. The guest is counted from solid Ta, and the atom that it replaces from solid Rh.", "search": "One Rh atom was replaced in each of 3 of its planes. At each site, PET-MAD relaxed 32 starts up to 1.5 Å off the site, and DFT the lowest one or two that stayed within 2.4 Å of it and left the other atoms on theirs. Any structure in which whole planes of the film had slid was set aside, even if lower, since these values are for the unfaulted film. The guest may be lower between the atoms, on top of the face, or where a neighbour has filled the site, none of which is sought here, and nor is any barrier.", "known_errors": ["Our check against measurements, mostly quoted ones, had only lone atoms in pure metals, with no halogen and only two on a lattice site. It added the interstitials' zero-point energies. For the deepest H's energy against the enthalpy of solution in the bulk, in 14 cases (H), rev-vdW-DF2 was off by a mean 0.11 eV (24% of their mean size), and by 21% in the changes between them, which met our mark. The first figure is 42% in RPBE, 52% in BEEF-vdW and 23% in r²SCAN+rVV10. For the face's state against the deepest, beside the enthalpy of segregation, in 15 cases (C, S, Si and H), rev-vdW-DF2 was off by a mean 0.29 eV (23% of their mean size), and by 56% in the changes between them, which missed our mark. The first figure is 25% in RPBE, 25% in BEEF-vdW and 30% in r²SCAN+rVV10. Those on a lattice site were off by 0.70 eV (50%) and 0.75 eV (79%), against measurements that we had marked beforehand as weak.", "In random samples, the differences between a case's states and tops moved by a mean 0.01 eV (1% of their mean size) and at most 0.10 eV, in 174 cases, with two more k-points each way in rev-vdW-DF2. Lone atoms' formation energies then moved by a mean 0.01 eV (1% of their mean size) and at most 0.14 eV, in 171 cases. The Bader charges' grid wasn't tested.", "Our DFT code, a second code with its own datasets, differed on the energies between states and tops by a mean 0.02 eV (1% of their mean size) and at most 0.14 eV, in 122 cases, and in r²SCAN+rVV10 by a mean 0.02 eV (1% of their mean size) and at most 0.15 eV, in 122 cases. It didn't repeat the formation energies.", "On lattice sites, a larger slab moved those differences in rev-vdW-DF2 by a mean 0.11 eV (13% of their mean size) and at most 0.53 eV, in 18 cases, and the formation energies by a mean 0.09 eV (5% of their mean size) and at most 0.59 eV, in 20 cases.", "Between the atoms, a larger slab moved those differences in rev-vdW-DF2 by a mean 0.08 eV (4% of their mean size) and at most 0.37 eV, in 9 cases, and the formation energies by a mean 0.05 eV (4% of their mean size) and at most 0.20 eV, in 9 cases.", "With three times the starts, on the same potential, 1 of 119 states and 1 of 15 tops were new or over 0.05 eV lower."], "sites": [{"site_under_the_outermost_atoms_Å": 0.0, "the_guest_lies": "in the site", "formation_energy_eV": {"rev-vdW-DF2": -1.44, "RPBE": -1.31, "BEEF-vdW": -1.25, "r²SCAN+rVV10": -1.53, "range": "0.28 eV, 20% of their mean size", "signs": "agree"}, "energy_over_that_at_3.7_Å_eV": {"rev-vdW-DF2": 0.43, "RPBE": 0.55, "BEEF-vdW": 0.63, "r²SCAN+rVV10": 0.42, "range": "0.21 eV, 41% of their mean size", "signs": "agree"}, "in_rev-vdW-DF2": {"move_off_the_site_Å": 0.04, "height_over_the_clean_face's_outermost_atoms_Å": 0.04, "nearest_neighbours_Å": {"Rh": [2.64, 2.64, 2.64, 2.64, 2.68, 2.68, 2.68, 2.68]}, "bader_charge_e": 1.25, "largest_move_of_a_film_atom_Å": 0.04, "it_and_its_neighbours_Å": "Ta 0.00 0.00 0.04; Rh 0.00 -1.90 -1.80; Rh 1.90 0.00 -1.80; Rh -1.90 0.00 -1.80; Rh 0.00 1.90 -1.80; Rh 1.89 -1.89 0.03; Rh -1.89 -1.89 0.03; Rh 1.89 1.89 0.03; Rh -1.89 1.89 0.03"}}, {"site_under_the_outermost_atoms_Å": 1.8, "the_guest_lies": "in the site", "formation_energy_eV": {"rev-vdW-DF2": -2.39, "RPBE": -2.39, "BEEF-vdW": -2.39, "r²SCAN+rVV10": -2.52, "range": "0.13 eV, 5% of their mean size", "signs": "agree"}, "energy_over_that_at_3.7_Å_eV": {"rev-vdW-DF2": -0.51, "RPBE": -0.53, "BEEF-vdW": -0.51, "r²SCAN+rVV10": -0.57, "range": "0.06 eV, 11% of their mean size", "signs": "agree"}, "in_rev-vdW-DF2": {"move_off_the_site_Å": 0.08, "height_over_the_clean_face's_outermost_atoms_Å": -1.74, "nearest_neighbours_Å": {"Rh": [2.62, 2.62, 2.62, 2.62, 2.7, 2.7, 2.7, 2.7, 2.75, 2.75, 2.75, 2.75]}, "bader_charge_e": 1.48, "largest_move_of_a_film_atom_Å": 0.04, "it_and_its_neighbours_Å": "Ta 0.00 0.00 -1.74; Rh 0.00 -1.92 0.04; Rh 1.92 0.00 0.04; Rh -1.92 0.00 0.04; Rh 0.00 1.92 0.04; Rh 1.91 -1.91 -1.82; Rh -1.91 -1.91 -1.82; Rh 1.91 1.91 -1.82; Rh -1.91 1.91 -1.82; Rh 0.00 -1.90 -3.73; Rh 1.90 0.00 -3.73; Rh -1.90 0.00 -3.73; Rh 0.00 1.90 -3.73"}}, {"site_under_the_outermost_atoms_Å": 3.7, "the_guest_lies": "in the site", "formation_energy_eV": {"rev-vdW-DF2": -1.87, "RPBE": -1.87, "BEEF-vdW": -1.88, "r²SCAN+rVV10": -1.95, "range": "0.08 eV, 4% of their mean size", "signs": "agree"}, "in_rev-vdW-DF2": {"move_off_the_site_Å": 0.01, "height_over_the_clean_face's_outermost_atoms_Å": -3.73, "nearest_neighbours_Å": {"Rh": [2.7, 2.7, 2.7, 2.7, 2.7, 2.7, 2.7, 2.7, 2.7, 2.7, 2.7, 2.7]}, "bader_charge_e": 1.42, "largest_move_of_a_film_atom_Å": 0.08, "it_and_its_neighbours_Å": "Ta 0.00 0.00 -3.73; Rh 0.00 -1.90 -5.64; Rh 1.90 0.00 -5.64; Rh -1.90 0.00 -5.64; Rh 0.00 1.91 -5.64; Rh 0.00 -1.89 -1.80; Rh -1.89 0.00 -1.80; Rh 1.89 0.00 -1.80; Rh 0.00 1.89 -1.80; Rh 1.91 -1.91 -3.71; Rh -1.91 -1.91 -3.71; Rh 1.91 1.91 -3.71; Rh -1.91 1.91 -3.71"}}], "run_times": ["rev-vdW-DF2 single points on a crystal at several volumes in VASP, 2 runs (1 atoms): 361 to 398 s each on 16 vCPUs (AMD EPYC).", "RPBE single points on a crystal at several volumes in VASP, 2 runs (1 atoms): 25 to 28 s each on 16 vCPUs (AMD EPYC, Intel Xeon).", "BEEF-vdW single points on a crystal at several volumes in VASP, 2 runs (1 atoms): 242 to 386 s each on 16 vCPUs (AMD EPYC, Intel Xeon).", "r²SCAN+rVV10 single points on a crystal at several volumes in VASP, 2 runs (1 atoms): 82 to 97 s each on 16 vCPUs (AMD EPYC).", "a search with the learned potential PET-MAD, 4 runs (48 atoms): 43 to 63 s each on 16 vCPUs (AMD EPYC).", "rev-vdW-DF2 relaxation of a slab in VASP, with the learned potential PET-MAD choosing the steps, 5 runs (48 atoms): 665 to 966 s each on 16 vCPUs (AMD EPYC).", "rev-vdW-DF2 single point on a slab in VASP, with Bader's charges by critic2, 4 runs (48 atoms): 751 to 1,042 s each on 16 vCPUs (AMD EPYC).", "RPBE, BEEF-vdW and r²SCAN+rVV10 single points on a slab in VASP, 4 runs (48 atoms): 3,252 to 4,822 s each on 16 vCPUs (AMD EPYC, Intel Xeon).", "rev-vdW-DF2 test for spin in VASP, 4 runs (48 atoms): 1,517 to 4,755 s each on 16 vCPUs (AMD EPYC, Intel Xeon)."]}